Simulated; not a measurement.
{"formula": "Cu3Sn", "space_group": "P6_3/mmc", "property": "dilute substitutional solute", "of": {"solute": "Sc"}, "method": {"name": "r²SCAN supercell, relaxed in a fixed cell and corrected for its strain", "program": "dft", "known_error": "In pure non-magnetic metals, plain r²SCAN missed 22 measured heats of solution by 0.13 eV on average and up to 0.5, 32 changes of volume by 0.6 Å³ and up to 3.8, with transition metals' the worst, and 18 bindings with a vacancy by 0.07 eV and up to 0.2, and all three heats at saturation were 0.3 to 0.7 eV too high; no compound was checked."}, "notes": ["One atom of Sc took the place of one of Sn or Cu in a supercell of 48 atoms that repeats every 9.5 Å, and the atoms were relaxed in the fixed cell. Each of two unlike sites was calculated.", "The values leave out spin–orbit coupling.", "The remaining notes are on the crystal's structure and ground state.", "r²SCAN puts grey tin, the reference for Sn, about 0.1 eV per atom too far below white tin, the metal (against the real difference in Mehl et al., arXiv:2010.07168). So a metal's formation energy can be about 0.1 eV too high for each Sn atom, as our fit to measured intermetallics also finds, with a wide scatter. That changes its energy above the hull only where elemental Sn is a competing phase."], "values": {"replaces": "Sn", "heat_of_solution_from_its_element_eV": -0.57, "chemical_potential_of_the_replaced_atom_for_that_heat_from_its_element_eV": 0.0, "heat_of_solution_at_saturation_eV": 1.25, "change_of_volume_Å3_per_solute_atom": 0.4}, "structure": {"cell": {"a": 5.512, "c": 4.27}, "sites": [["Cu", "6h", 0.8446, 0.6892, 0.25], ["Sn", "2c", "1/3", "2/3", 0.25]], "relaxed_in": "r²SCAN", "starting_structure": "a calculated one from the Materials Project"}, "ground_state": {"method": "r²SCAN", "program": "dft", "energy_above_hull_meV_per_atom": 26, "magnetic_order": "none"}, "notes_on_the_results": {"notes": ["Its heat of solution on Sn is −0.57 eV, counted from hcp Sc (space group P6_3/mmc, ferromagnetic in r²SCAN, unlike the real metal; the moments lower that metal by about 40 meV per Sc atom), so dissolving it gives off heat. By these energies the host lies above a mixture of other phases, and so can't grow in equilibrium. The conditions that those would set stand in for its growth, with a chemical potential, counted from the element at 0 K, of 0.00 eV for Sn. The heat would be −0.47 eV on Cu. At saturation the heat on Sn is 1.25 eV, with chemical potentials, counted from the elements at 0 K, of −1.82 eV for Sc and 0.00 eV for Sn, in equilibrium with elemental Cu, elemental Sn and solid ScCuSn (structure by analogy). That heat depends on how stable solid ScCuSn really is, for which only a predicted structure was used. The higher the heat at saturation, the less dissolves. The host lies 26 meV per atom above its competing phases of other formulas, and is taken as level with them for the chemical potentials, which is a convention: setting them by the host and some of those phases could move a heat by many times that much.", "With the Sc on Sn, relaxing moves the nearest atoms: 12 Cu by 0.06 Å outwards on average. The Sc stays on the site, and as nearest neighbours has 12 Cu at 2.78 to 2.82 Å. By the cell's stress and the host's bulk modulus, each atom of Sc would swell the crystal by 0.4 Å³, or 3% of a mean atom's volume. The Sc has next to no moment.", "On Cu the Sc would change the volume by +11.4 Å³, and has 8 Cu at 2.68 to 2.94 Å and 4 Sn at 2.87 Å.", "No site between the atoms was calculated. Each cell was relaxed again after the Sc had been pushed 0.3 Å off its place, so that no symmetry could hold it. That gained no more than 0.02 eV. A lower form may still have been missed. Zero-point motion and the entropy of vibrations are left out."]}, "run_times": {"this_property": ["Choice of a supercell: 2 s on 16 vCPUs (Intel Xeon).", "r²SCAN single point, 3 runs (8 atoms, 1,296 k-points): 19 to 21 s each on 4 vCPUs (AMD EPYC), summing to 59 s.", "r²SCAN single point, 4 runs (48 atoms): from 50 s (3×3×3 k-mesh, spin-polarised) to 5.4 min (6×6×6 k-mesh) on 16 vCPUs, summing to 11 min.", "r²SCAN relaxation in a fixed cell, 6 runs (48 atoms, 3×3×3 k-mesh): from 40 s (4 steps) to 1.8 min (5 steps) on 16 vCPUs (AMD EPYC), summing to 6.8 min.", "Together these used 4.7 vCPU-hours.", "Its runs, timed or not, include those on the perfect crystal, but not any shared ones behind its elements' energies and its competing phases."]}}